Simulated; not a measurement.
{"formula": "CsReBr4", "space_group": "Pbca", "property": "band gap", "method": {"name": "HSE06, without phonons or spin–orbit coupling", "program": "dft", "known_error": "In our one test on a magnet of a 4d or 5d metal HSE06's gap was about 2 eV wider than the measured one, and in 44 magnetic insulators of 3d metals it missed by 0.7 eV on average."}, "notes": ["HSE06's band edges were sought on its k-mesh, at points where the ground state's bands lie at or near their edges, and where its own levels pointed to a narrower gap. So a place that symmetry doesn't fix is usually taken from those bands, and is only rough.", "Excitations within a partly filled d shell can absorb light far below this gap.", "Spin–orbit coupling, which is left out, may change this gap.", "An atomic sphere holds only a third to three quarters of a 4d or 5d ion's spin.", "Coordinates of k are in the reciprocal axes of the conventional cell.", "The remaining notes are on the crystal's structure and ground state.", "The magnetic orders were compared without spin–orbit coupling, which is strong on Re, and can change which is lowest.", "r²SCAN+rVV10 can choose the wrong magnetic order, or give one to a crystal that really has none."], "structure": {"cell": {"a": 10.314, "b": 12.296, "c": 12.778}, "sites": [["Cs", "8c", 0.1753, 0.1998, 0.1398], ["Re", "8c", 0.0599, 0.0156, 0.4286], ["Br", "8c", 0.0304, 0.2139, 0.3964], ["Br", "8c", 0.0868, 0.0094, 0.7245], ["Br", "8c", 0.1482, 0.6647, 0.8803], ["Br", "8c", 0.2206, 0.5587, 0.4972]], "relaxed_in": "r²SCAN+rVV10", "starting_structure": "a measured one from the Crystallography Open Database"}, "values": {"band_gap_eV": 2.51, "gap_type": "indirect", "valence_top_at": "Γ", "conduction_bottom_at": "zone-boundary point k = (0, 0.5, 0)", "least_direct_gap_eV": 2.55, "least_direct_gap_at": "near k = (0, 0.17, 0)", "band_gap_with_spin_orbit_eV": null, "sizes_of_the_largest_moments_within_atomic_spheres_μB": {"Re": 0.78}}, "ground_state": {"method": "r²SCAN+rVV10", "program": "dft", "energy_above_hull_meV_per_atom": 52, "band_gap_eV": 1.5, "band_gap_with_spin_orbit_eV": 1.43, "magnetic_order": "antiferromagnetic"}, "notes_on_the_results": {"notes": ["At their nearest, the two edges' k-points lie 0.26 Å⁻¹ apart.", "HSE06 with spin–orbit coupling isn't set up here for magnets. The change that the coupling makes in r²SCAN+rVV10 would leave a gap of 2.45 eV, but what it does to this partly filled shell there needn't hold in HSE06."]}, "run_times": {"this_property": ["HSE06 single point with band energies (48 atoms, 2 k-points, bands at 7 k-points, spin-polarised): 1.9 min on 32 vCPUs (AMD EPYC)."]}}